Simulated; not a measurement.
{"material": "amorphous Zr₆₂La₃₈ oxide", "family": "amorphous high-κ oxides", "design": {"base": "Zr", "second": "La", "second_percent": 38, "third": null, "third_percent": 0, "fourth": null, "fourth_percent": 0, "nitrogen": 0}, "nominal_atomic_percent": {"La": 13.52, "O": 64.41, "Zr": 22.06}, "method": "One cell of this glass, which learned potentials quenched from the melt and DFT then relaxed. One cell's values scatter about the glass's. Springs kept the hot anions from pairing. So fast a quench leaves more disorder than a real glass has, and the composition may really crystallise or unmix. VASP then calculated the cells in r²SCAN+rVV10 at one k-point, without spin. A cell counts as relaxed if no force is over 0.15 eV/Å. A learned potential proposes how the ions follow a strain or a field, and directions in which it slides are pinned. That can leave one cell's modulus a fifth too high. The moduli are Voigt's averages, an upper bound. Neighbours are counted within 1.32 times the cation's usual distance to its three nearest anions, and their means are over the cations. The mean bond length averages each kind of bond's median. The formation energy is from the elements' crystals and molecules, whose runs had their own cutoff and k-meshes, with no correction. The electrons' responses are plain r²SCAN's. The spectrum is of independent electrons on a finer mesh, with the empty bands raised by HSE06's shift. Tauc's line is fitted where α is 30,000 to 200,000 per cm, and no gap is given where it ends well below the cells' lowest transitions. The index is at 633 nm, from ε∞ in a finite field, with that spectrum's dispersion.", "check_against_measurements": {"summary": "Against measurements on dense films and bulk glasses of oxides and oxynitrides, this method's mean error, and its root-mean-square error in a change, were: density 1% low and 5% (45 cases); Young's modulus 18% low and 21% (29 cases); index 1% high and 3% (34 cases); dielectric constant κ 3% low and 37% (76 cases); Tauc gap 13% low and 23% (31 cases, and 1 with no value). Over amorphous materials of all sorts, they were 1% high and 2% for 50 bond lengths, and 1% high and 13% for 53 coordination numbers. No formation energy or thermal conductivity was compared.", "properties": {"density": {"bar": "met", "least_change_taken_as_resolved": "12%"}, "Young's modulus": {"bar": "missed, with an error in a change of 21% (23% among films), against a bar of 11% and 64% for predicting no change", "least_change_taken_as_resolved": "26%"}, "refractive index": {"bar": "missed, with an error in a change of 4.1% among films, against a bar of 3.5% and 19% for predicting no change", "least_change_taken_as_resolved": "7%"}, "dielectric constant κ": {"bar": "missed, with an error in a change of 37% (45% among films), against a bar of 15% and 90% for predicting no change", "least_change_taken_as_resolved": "57%"}, "Tauc gap": {"bar": "missed, with an error in a change of 23%, against a bar of 9% and 39% for predicting no change", "least_change_taken_as_resolved": "26%"}, "mean bond length": {"bar": "missed, with an error in a change of 2.7% among films, against a bar of 2% and 22% for predicting no change", "least_change_taken_as_resolved": "4%"}, "mean coordination number": {"bar": "missed, with an error in a change of 13% (15% among films), against a bar of 10% and 69% for predicting no change", "least_change_taken_as_resolved": "17%"}}}, "known_limit": "In the comparison with measurements, five of nine films with much La or Zr had a calculated κ of 1.6 to 1.8 times the measured one, though two of LaLuO₃ had a third too little. So a rise in κ that comes from adding either may not be real.", "atoms_in_the_cell": {"La": 14, "O": 67, "Zr": 23}, "density_g_per_cm3": 5.409, "youngs_modulus_gpa": 87.909, "mean_coordination": 6.27, "mean_bond_length_angstrom": 2.255, "formation_energy_ev_per_atom": -3.665, "bulk_modulus_gpa": 78.896, "shear_modulus_gpa": 33.444, "failures": [], "structure_from_the_learned_potential": {"cubic_cell_side_angstrom": 11.646, "positions_angstrom": {"La": [[9.241, 1.295, 2.467], [10.089, 8.856, 0.072], [7.797, 8.809, 8.99], [5.23, 3.046, 9.784], [11.189, 3.008, 8.643], [10.558, 11.183, 8.229], [7.949, 2.157, 7.283], [8.234, 0.46, 10.885], [5.617, 1.168, 4.054], [2.914, 2.328, 6.448], [10.559, 9.409, 3.794], [2.35, 10.373, 5.728], [6.232, 5.468, 6.717], [4.406, 7.616, 2.361]], "O": [[4.187, 0.462, 5.709], [3.274, 0.211, 8.096], [1.443, 0.715, 4.807], [11.288, 6.326, 6.93], [1.608, 2.543, 1.053], [11.243, 2.091, 3.519], [7.592, 2.545, 1.541], [9.516, 10.316, 9.955], [5.62, 7.855, 10.104], [8.218, 11.149, 7.522], [8.241, 6.023, 5.194], [3.592, 0.995, 2.738], [2.097, 4.985, 6.556], [7.017, 5.762, 2.329], [9.093, 10.943, 1.124], [6.197, 10.433, 5.722], [2.529, 3.29, 4.033], [5.768, 10.048, 8.9], [2.356, 7.254, 8.537], [7.113, 4.075, 8.521], [8.583, 10.758, 3.539], [10.17, 8.657, 7.693], [8.913, 8.342, 2.318], [10.796, 6.672, 0.97], [10.392, 11.292, 5.631], [3.405, 9.502, 9.985], [7.352, 9.936, 11.297], [5.492, 3.395, 3.303], [5.951, 8.638, 1.147], [1.274, 5.357, 0.761], [4.638, 2.76, 0.561], [6.167, 11.564, 2.071], [7.803, 1.131, 5.114], [4.009, 9.386, 6.946], [3.68, 9.108, 4.227], [10.05, 2.836, 6.484], [6.707, 4.554, 11.177], [4.575, 5.937, 8.287], [4.778, 3.788, 5.779], [2.707, 0.426, 11.306], [0.678, 10.349, 11.155], [0.677, 1.672, 7.095], [8.271, 6.481, 8.012], [1.027, 11.608, 1.91], [10.343, 1.534, 0.369], [2.359, 7.912, 1.309], [1.032, 9.997, 8.16], [5.607, 0.287, 10.964], [11.522, 7.488, 10.015], [4.187, 5.145, 1.922], [0.569, 0.959, 9.71], [5.884, 1.429, 8.061], [2.227, 6.143, 3.664], [0.917, 4.734, 9.556], [3.364, 3.233, 8.454], [3.527, 4.718, 10.578], [6.528, 8.533, 3.683], [6.013, 7.807, 7.121], [4.984, 6.485, 4.71], [9.354, 1.58, 9.041], [11.319, 6.98, 4.001], [0.219, 8.935, 1.989], [8.914, 8.644, 5.286], [9.868, 4.601, 10.218], [1.282, 8.223, 6.045], [3.904, 10.204, 1.008], [8.584, 7.218, 10.6]], "Zr": [[0.791, 6.879, 2.166], [4.405, 0.653, 0.867], [0.549, 0.997, 0.094], [4.067, 4.634, 4.095], [2.94, 4.169, 0.664], [1.149, 6.381, 5.39], [11.172, 1.511, 5.462], [4.373, 8.028, 8.564], [8.185, 10.794, 5.556], [5.25, 8.592, 5.373], [6.295, 4.022, 1.507], [5.186, 11.32, 7.472], [11.415, 5.738, 10.931], [1.87, 9.916, 1.022], [2.211, 11.071, 9.544], [0.485, 8.024, 8.127], [2.718, 5.146, 8.586], [7.867, 7.06, 3.487], [1.713, 1.697, 3.048], [8.061, 5.418, 9.94], [7.4, 9.923, 1.899], [5.326, 9.659, 11.071], [9.457, 7.055, 6.526]]}}, "structure_relaxed_by_dft": {"cubic_cell_side_angstrom": 11.623, "positions_angstrom": {"La": [[9.191, 1.301, 2.481], [10.106, 8.89, 0.096], [7.824, 8.816, 8.974], [5.191, 3.115, 9.723], [11.205, 3.001, 8.654], [10.551, 11.18, 8.2], [7.953, 2.164, 7.261], [8.2, 0.485, 10.858], [5.595, 1.203, 4.06], [2.898, 2.335, 6.428], [10.61, 9.359, 3.862], [2.323, 10.372, 5.776], [6.211, 5.467, 6.684], [4.381, 7.618, 2.344]], "O": [[4.194, 0.485, 5.727], [3.306, 0.198, 8.121], [1.443, 0.731, 4.804], [11.272, 6.323, 6.952], [1.593, 2.515, 1.031], [11.216, 2.095, 3.509], [7.542, 2.522, 1.5], [9.503, 10.328, 9.935], [5.656, 7.798, 10.085], [8.17, 11.126, 7.495], [8.224, 5.996, 5.19], [3.59, 0.992, 2.728], [2.07, 4.963, 6.517], [7.03, 5.725, 2.336], [9.07, 10.956, 1.115], [6.178, 10.431, 5.683], [2.505, 3.293, 4.008], [5.747, 9.981, 8.874], [2.364, 7.266, 8.402], [7.11, 4.067, 8.478], [8.646, 10.728, 3.533], [10.127, 8.65, 7.689], [8.921, 8.341, 2.32], [10.759, 6.686, 0.985], [10.386, 11.282, 5.64], [3.407, 9.436, 9.992], [7.376, 9.884, 11.284], [5.455, 3.392, 3.268], [5.996, 8.571, 1.145], [1.221, 5.317, 0.75], [4.608, 2.738, 0.507], [6.181, 11.531, 2.104], [7.815, 1.138, 5.071], [4.007, 9.378, 6.932], [3.628, 9.089, 4.228], [10.072, 2.867, 6.491], [6.665, 4.575, 11.134], [4.577, 5.896, 8.299], [4.779, 3.773, 5.742], [2.694, 0.305, 11.375], [0.658, 10.311, 11.156], [0.67, 1.604, 7.107], [8.226, 6.482, 7.994], [0.999, 11.57, 1.943], [10.304, 1.544, 0.367], [2.353, 7.868, 1.254], [1.044, 9.983, 8.154], [5.613, 0.226, 10.948], [11.551, 7.518, 10.014], [4.168, 5.146, 1.9], [0.615, 0.948, 9.715], [5.905, 1.432, 8.098], [2.23, 6.144, 3.658], [0.878, 4.787, 9.518], [3.291, 3.234, 8.434], [3.461, 4.735, 10.544], [6.523, 8.523, 3.674], [5.987, 7.785, 7.08], [4.952, 6.493, 4.689], [9.354, 1.572, 9.008], [11.265, 6.889, 3.988], [0.268, 8.92, 2.042], [8.871, 8.621, 5.291], [9.821, 4.574, 10.174], [1.116, 8.3, 5.938], [3.95, 10.126, 1.055], [8.682, 7.196, 10.558]], "Zr": [[0.796, 6.844, 2.149], [4.432, 0.626, 0.881], [0.517, 0.958, 0.119], [4.032, 4.645, 4.073], [2.91, 4.154, 0.652], [1.123, 6.398, 5.37], [11.158, 1.522, 5.454], [4.395, 8.007, 8.544], [8.165, 10.756, 5.526], [5.218, 8.589, 5.344], [6.271, 4.026, 1.481], [5.203, 11.311, 7.468], [11.326, 5.757, 10.908], [1.901, 9.898, 1.029], [2.218, 11.033, 9.548], [0.461, 8.017, 8.12], [2.678, 5.165, 8.548], [7.879, 7.045, 3.479], [1.7, 1.693, 3.029], [8.03, 5.43, 9.907], [7.408, 9.889, 1.902], [5.34, 9.596, 11.06], [9.434, 7.027, 6.52]]}}, "run_times": ["melt and quench on the learned potential PET-MAD-S 1.6, 6 runs (101 to 104 atoms): 5,806 to 8,698 s each on 4 vCPUs (AMD EPYC).", "r²SCAN+rVV10 relaxation in VASP, 6 runs (101 to 104 atoms): 322 to 5,520 s each on 16 vCPUs (AMD EPYC, Intel Xeon).", "r²SCAN response to a field in VASP, 4 runs (101 to 104 atoms): 2,174 to 5,664 s each on 16 vCPUs (AMD EPYC, Intel Xeon).", "r²SCAN+rVV10 force constants in VASP, 4 runs (101 to 104 atoms): 860 to 1,287 s each on 16 vCPUs (AMD EPYC, Intel Xeon).", "r²SCAN+rVV10 elastic constants in VASP, 6 runs (101 to 104 atoms): 1,189 to 2,270 s each on 16 vCPUs (AMD EPYC, Intel Xeon).", "HSE06 levels in VASP, 4 runs (101 to 104 atoms): 405 to 517 s each on 16 vCPUs (AMD EPYC, Intel Xeon).", "r²SCAN optical spectrum in VASP, 4 runs (101 to 104 atoms): 870 to 1,701 s each on 16 vCPUs (AMD EPYC, Intel Xeon)."]}